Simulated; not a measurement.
{"formula": "BiInSe2", "space_group": "C2/m", "property": "phonon spectrum", "method": {"name": "harmonic phonons by finite displacements in r²SCAN+rVV10", "program": "Our DFT code for the forces and phonopy 4.13 for the interpolation, with our own scripts for the force constants and sums", "known_error": "In our tests of r²SCAN, 11 of 136 crystals with a measured structure had an imaginary mode, and in 7 crystals whose lowest mode was at 20i to 73i cm⁻¹, VASP's lay within 9 cm⁻¹ of it."}, "notes": ["The force constants are from frozen waves at 6 distinct wavevectors, on a superlattice that is at least 8 Å across. The softest waves were calculated again with more k-points.", "The electrons are smeared by 0.15 eV, which weakens any anomaly that comes from the Fermi surface.", "The zone's boundary is listed only where a wave doubles the cell.", "In a metal an imaginary mode can depend on the functional: in our test on a compound without moments, one of about 70i cm⁻¹ in r²SCAN was a real 75 in PBEsol.", "The k-points can move a metal's low modes far: in our tests a denser mesh raised one by half in one metal, and made a large imaginary one real in another.", "The dispersion's lines are in the reciprocal axes of the conventional cell, and run from Γ up to the wave that doubles the primitive cell. A point with * is interpolated, which is least sure for the lowest branches, and can make a real mode imaginary. On a superlattice under 10 Å across, a low mode with * can be off by half or more, as one was in our test of HfVGe.", "A negative frequency is an imaginary one.", "Wavevectors q are in the reciprocal axes of the conventional cell.", "The vibrations are calculated without spin–orbit coupling, which can shift them with such heavy atoms."], "caution": "Some of these results are doubtful; see the notes after them.", "values": {"has_imaginary_modes": true, "most_imaginary_frequency_cm-1": -17, "most_imaginary_at": "Γ", "highest_frequency_cm-1": 214, "optical_frequencies_at_gamma_cm-1": [-17, 17, 54, 56, 67, 76, 93, 102, 106, 118, 121, 135, 137, 139, 144, 153, 167, 168, 188, 196, 207], "frequencies_at_zone_boundary_cm-1": {"q = (0, 0, 1/2)": [-10, 13, 20, 41, 42, 48, 77, 78, 92, 99, 101, 102, 115, 121, 138, 141, 144, 147, 149, 158, 181, 185, 200, 201], "q = (1, 0, 1/2)": [-9, 15, 41, 42, 48, 56, 69, 70, 96, 98, 108, 109, 109, 127, 133, 138, 147, 151, 159, 172, 175, 189, 192, 200], "q = (1, 0, 0)": [-2, 7, 14, 17, 52, 56, 65, 74, 83, 95, 106, 107, 110, 123, 134, 140, 149, 150, 156, 158, 168, 196, 203, 214], "q = (1/2, 1/2, 0)": [28, 29, 42, 47, 49, 58, 82, 91, 101, 109, 115, 115, 118, 134, 139, 144, 150, 155, 156, 158, 167, 188, 192, 198], "q = (1/2, 1/2, 1/2)": [28, 29, 43, 50, 51, 56, 59, 63, 93, 109, 112, 113, 119, 122, 140, 146, 150, 150, 165, 168, 173, 181, 189, 206]}, "dispersion_cm-1": {"(ζ, 0, 0)": {"ζ = 0": [-17, 0, 0, 0, 17, 54, 56, 67, 76, 93, 102, 107, 118, 121, 135, 137, 139, 144, 153, 167, 168, 188, 197, 207], "ζ = 1/4*": [-10, 3, 4, 16, 25, 55, 56, 70, 75, 93, 102, 106, 117, 122, 135, 137, 141, 144, 153, 166, 167, 189, 199, 207], "ζ = 1/2*": [5, 5, 11, 16, 47, 56, 56, 70, 80, 94, 104, 106, 114, 122, 134, 138, 144, 146, 154, 163, 167, 192, 199, 211], "ζ = 3/4*": [4, 7, 15, 16, 53, 56, 63, 69, 84, 94, 105, 106, 112, 123, 134, 139, 147, 149, 155, 160, 168, 197, 199, 214], "ζ = 1": [-2, 7, 14, 17, 52, 56, 65, 74, 83, 95, 106, 107, 110, 123, 134, 140, 149, 150, 156, 158, 168, 196, 203, 214]}, "(0, ζ, 0)": {"ζ = 0": [-17, 0, 0, 0, 17, 54, 56, 67, 76, 93, 102, 107, 118, 121, 135, 137, 139, 144, 153, 167, 168, 188, 197, 207], "ζ = 1/4*": [-15, -14, 32, 40, 48, 59, 68, 69, 106, 109, 109, 114, 117, 121, 132, 138, 144, 149, 155, 161, 165, 182, 196, 202], "ζ = 1/2*": [27, 30, 35, 50, 55, 58, 82, 91, 100, 102, 113, 114, 122, 135, 138, 145, 155, 155, 156, 157, 164, 185, 194, 198], "ζ = 3/4*": [11, 27, 38, 45, 51, 57, 71, 87, 95, 111, 112, 117, 118, 121, 138, 140, 144, 152, 154, 158, 171, 193, 200, 200], "ζ = 1": [-2, 7, 14, 17, 52, 56, 65, 74, 83, 95, 106, 107, 110, 123, 134, 140, 149, 150, 156, 158, 168, 196, 203, 214]}, "(0, 0, ζ)": {"ζ = 0": [-17, 0, 0, 0, 17, 54, 56, 67, 76, 93, 102, 107, 118, 121, 135, 137, 139, 144, 153, 167, 168, 188, 197, 207], "ζ = 1/8*": [-13, 4, 9, 19, 24, 53, 55, 68, 79, 94, 102, 111, 118, 121, 134, 135, 137, 148, 153, 166, 171, 187, 197, 206], "ζ = 1/4*": [-11, 10, 12, 28, 48, 51, 54, 71, 83, 96, 102, 117, 117, 123, 125, 136, 136, 151, 155, 162, 177, 183, 197, 206], "ζ = 3/8*": [-11, 13, 17, 37, 44, 51, 69, 76, 87, 98, 102, 110, 115, 121, 134, 138, 139, 150, 152, 161, 180, 183, 198, 204], "ζ = 1/2": [-10, 13, 20, 41, 42, 48, 77, 78, 92, 99, 101, 102, 115, 121, 138, 141, 144, 147, 149, 158, 181, 185, 200, 201]}}, "density_of_states": {"bin_width_cm-1": 20, "percent_of_modes": [3, 8, 12, 7, 5, 16, 12, 14, 8, 9, 4], "percent_imaginary": 2.1}, "mean_frequency_cm-1": null, "zero_point_energy_meV_per_atom": null, "vibrational_entropy_J_per_K_mol_atoms": null, "isochoric_heat_capacity_J_per_K_mol_atoms": null}, "structure": {"cell": {"a": 17.454, "b": 4.116, "c": 6.714, "beta": 90.51}, "sites": [["Bi", "4i", 0.247, 0, 0.6695], ["In", "2a", 0, 0, 0], ["In", "2d", 0, 0.5, 0.5], ["Se", "4i", 0.0865, 0, 0.6612], ["Se", "4i", 0.4141, 0, 0.8302]], "relaxed_in": "r²SCAN+rVV10", "starting_structure": "a calculated one from the Alexandria database"}, "ground_state": {"method": "r²SCAN+rVV10", "program": "our DFT code", "energy_above_hull_meV_per_atom": 42, "magnetic_order": "none"}, "notes_on_the_results": {"notes": ["There are imaginary modes at 4 of the 6 wavevectors that were calculated. The lowest calculated mode is 17i cm⁻¹ at Γ. It has 56% of its kinetic energy on Bi, 28% on Se and 16% on In, and moves the atoms mostly along c. Bi moves furthest. So the crystal, as calculated, would probably distort at 0 K, unless zero-point motion prevents it. Heat can make such a structure stable, which harmonic phonons can't show.", "The sums over the modes don't count as values, since they need every mode to be real. With every imaginary mode, which is 2.1% of all, taken as a real one of the same size, the sums over the zone give a mean frequency of 111 cm⁻¹, a zero-point energy of 20.7 meV per atom, and at 298 K an entropy of 45.8 and a heat capacity of 24.2 J/(K·mol of atoms).", "It's calculated as a metal, without LO–TO splitting, so if the real crystal has a gap, the top of each band of modes may be too low.", "The remaining notes are on the crystal's structure and ground state.", "Spin–orbit coupling takes the ground state's density of states at the Fermi level from 0.02 to 0.04 per eV per atom."]}, "run_times": {"this_property": ["Our DFT code, r²SCAN+rVV10 single point, 121 runs: from 16 s (8 atoms, 384 k-points) to 2.6 min (16 atoms, 432 k-points) on 16 vCPUs, summing to 2.5 h.", "phonopy, phonon spectrum and thermal properties from given force constants (8 atoms): 2 s on 4 vCPUs (AMD EPYC).", "phonopy, phonon density of states from given force constants (8 atoms): 1 s on 4 vCPUs (AMD EPYC).", "phonopy, phonon dispersion from given force constants (8 atoms): 2 s on 4 vCPUs (AMD EPYC).", "Together these used 41 vCPU-hours."]}}